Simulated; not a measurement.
{"formula": "Cs2Te3", "space_group": "Cmc2_1", "property": "band gap", "method": {"name": "HSE06, without phonons or spin–orbit coupling, but for the values that name the coupling", "program": "dft", "known_error": "In our tests on 150 semiconductors to which it gave 1 to 4 eV, HSE06 missed the measured gap by 0.3 eV on average, and was up to about 1 eV too narrow in ionic ones."}, "notes": ["HSE06's band edges were sought on its k-mesh, at points where the ground state's bands lie at or near their edges, and where its own levels pointed to a narrower gap. So a place that symmetry doesn't fix is usually taken from those bands, and is only rough.", "The change that spin–orbit coupling makes to the gap is from HSE06 made self-consistent with it.", "In our tests on 16 gaps under 4 eV, HSE06 with the coupling was 0.2 eV narrower than measured on average, and it can be 1 eV narrower in an ionic crystal.", "Coordinates of k are in the reciprocal axes of the conventional cell."], "values": {"band_gap_eV": 1.16, "gap_type": "indirect", "valence_top_at": "near k = (0.63, 0, 0)", "conduction_bottom_at": "zone-boundary point k = (0, 1, 0)", "least_direct_gap_eV": 1.27, "least_direct_gap_at": "zone-boundary point k = (0, 1, 0)", "band_gap_with_spin_orbit_eV": 1.1, "gap_type_with_spin_orbit": "direct, or nearly so", "least_direct_gap_with_spin_orbit_eV": 1.1}, "structure": {"cell": {"a": 8.581, "b": 12.132, "c": 8.567}, "sites": [["Cs", "4a", 0, 0.0802, 0], ["Cs", "4a", 0, 0.4095, 0.2168], ["Te", "4a", 0, 0.2808, 0.6539], ["Te", "8b", 0.2495, 0.3326, 0.8516]], "relaxed_in": "r²SCAN+rVV10", "starting_structure": "a calculated one from the Materials Project"}, "ground_state": {"method": "r²SCAN+rVV10", "program": "dft", "energy_above_hull_meV_per_atom": 0, "band_gap_eV": 0.78, "band_gap_with_spin_orbit_eV": 0.73, "magnetic_order": "none"}, "notes_on_the_results": {"notes": ["At their nearest, the two edges' k-points lie 0.27 Å⁻¹ apart."]}, "run_times": {"this_property": ["HSE06 single point with band energies (10 atoms, 48 k-points, bands at 6 k-points): 32 s on 32 vCPUs (AMD EPYC).", "HSE06 single point with band energies (10 atoms, 8 k-points, bands at 2 k-points): 29 s on 16 vCPUs (AMD EPYC).", "HSE06+SOC single point with band energies (10 atoms, 8 k-points, bands at 2 k-points): 2.8 min on 16 vCPUs (AMD EPYC).", "Together these used 70 vCPU-minutes."]}}